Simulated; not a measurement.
{"formula": "SrCaPdO3", "space_group": "C2/m", "property": "vacancy", "of": {"defect": "O vacancy", "site": ["O", "4i", 0.0001, 0, 0.2794], "charge": 0}, "method": {"name": "r²SCAN supercell, relaxed in a fixed cell", "program": "dft", "known_error": "In 25 pure metals the vacancy's energy was 0.3 eV from the measured one on average and up to 1.1 eV off, and O's in twelve oxides 0.8 eV and up to 1.9; no alloy or metallic compound was checked, and of magnetic compounds only two oxides, whose O vacancies were 0.3 and 0.9 eV too high."}, "notes": ["It is in a supercell of 72 atoms that repeats every 10.0 Å.", "In the compound the chemical potential of O is at most its element's, and wherever it is lower, the vacancy costs less by as much.", "Only the neutral defect was calculated, though in a crystal with a gap a charged one may cost less.", "An element's sites are numbered in the order in which the structure lists them."], "caution": "The crystal's structure or ground state is in some doubt; see the notes after the results.", "structure": {"cell": {"a": 12.986, "b": 3.939, "c": 6.856, "beta": 105.29}, "sites": [["Sr", "4i", 0.1477, 0, 0.0756], ["Ca", "4i", 0.1486, 0, 0.5724], ["Pd", "4i", 0.4981, 0, 0.7473], ["O", "4i", 0.0001, 0, 0.2794], ["O", "4i", 0.3344, 0, 0.6604], ["O", "4i", 0.3396, 0, 0.1766]], "relaxed_in": "r²SCAN", "starting_structure": "a calculated one from the Alexandria database"}, "values": {"formation_energy_with_its_atom_put_in_its_element_eV": 2.91, "the_same_with_no_atom_moved_eV": 3.78, "element_as": "O₂ molecules", "change_of_net_moment_muB": 0.0}, "ground_state": {"method": "r²SCAN", "program": "dft", "energy_above_hull_meV_per_atom": 33, "magnetic_order": "none"}, "notes_on_the_results": {"notes": ["Of the sites that DFT relaxed, the cheapest is O1.", "Relaxing moves the nearest atoms: 2 Pd by 0.34 Å inwards. The distances that shorten by 0.4 Å or more, to under 3.6 Å, are 1 Pd–Pd from 3.94 to 3.26 Å and 1 O–O from 3.94 to 3.47 Å.", "The crystal's gap in r²SCAN is 0.71 eV, and the vacancy leaves no level deep in it, and no free electrons or holes. Its filled levels lie in the valence band or near it, so any electrons that it frees lie that low, which doesn't rule out a deep donor.", "The vacancy is set against the supercell relaxed without it, which lies 0.08 eV under the undistorted crystal. A learned potential (PET-OMat) gave DFT its first guesses, and found no other low minimum by pushing the atoms around this vacancy. From the undistorted crystal, DFT reached the same energy. Also relaxed: O3, 1.01 eV higher (its largest move is Pd's 0.58 Å). A further site was relaxed only with that potential, which puts O2 higher, though it can misrank them.", "The remaining notes are on the crystal's structure and ground state.", "In our tests on compounds of Rh, Ir, Pd, Pt or Au with oxygen or a halogen, so narrow a gap in r²SCAN was typically 45 to 65% narrower than HSE06's, which may itself be too wide."]}, "run_times": {"this_property": ["The learned potential PET-OMat, relaxations of a supercell with a vacancy (71 atoms, 3 defect positions): 59 s on 16 vCPUs (AMD EPYC).", "r²SCAN relaxation in a fixed cell, 5 runs (12 k-points): from 42 s (72 atoms, 6 steps) to 70 s (71 atoms, 11 steps) on 16 vCPUs (AMD EPYC), summing to 4.6 min.", "r²SCAN single point, 12 runs: from 24 s (71 atoms, 12 k-points) to 68 s (72 atoms, 45 k-points) on 16 vCPUs, summing to 9.7 min.", "r²SCAN single point, 2 runs (12 atoms): 6 s (72 k-points) and 14 s (270 k-points) on 4 vCPUs (Intel Xeon).", "Together these used 4.1 vCPU-hours.", "Its runs, timed or not, include those on the perfect crystal, but not any shared ones behind its element's energy."]}}